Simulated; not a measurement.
{"formula": "YPTeS3", "space_group": "P-1", "property": "point defect", "of": {"defect": "P vacancy"}, "method": {"name": "r²SCAN+rVV10 supercell at one k-point, searched from several starting structures in PBEsol, corrected for its size, and set against HSE06's band edges", "program": "VASP 6.6.1, with our DFT code for the band edges and the permittivity, and pydefect 0.10.1 for the correction", "known_error": "Seven anion vacancies' levels were 0.6 eV from measured ones on average; formation energies were 0.5 eV off for Schottky and Frenkel pairs, nearly all in halides, and a like calculation of neutral oxygen vacancies was 0.8 eV off."}, "notes": ["Charges from +3 to −1 were calculated, in a supercell of 48 atoms whose images lie 11.3 Å apart. There, at one mean-value k-point, away from Γ, VASP relaxed 15 defect structures with PBEsol, and then, with r²SCAN+rVV10, the best at each charge that the defect held. A relaxation stops, often at its first step in the second functional, once it is predicted to gain under 4 meV more in the first or 8 meV in the second, and that gain is counted. One that runs out of steps may have up to 50 meV left. The size correction (after Kumagai and Oba) uses a static permittivity of 6.4 to 11.1 by axis.", "Only the nearest neighbours are listed, so longer bonds may be left out.", "The remaining notes are on the crystal's structure and ground state.", "Without spin–orbit coupling, a narrow gap in r²SCAN+rVV10 of a compound of Sb, Te, Hg or Tl can be too wide as well as too narrow."], "caution": "Some of these results are doubtful; see the notes after them.", "values": {"stable_charges": null, "transition_levels": null, "formation_energy_with_fermi_level_at_valence_band_top_eV": null, "formation_energy_with_fermi_level_in_mid_gap_eV": null}, "structure": {"cell": {"a": 6.617, "b": 6.625, "c": 7.436, "alpha": 87.25, "beta": 86.16, "gamma": 80.77}, "sites": [["Y", "2i", 0.2035, 0.2022, 0.0548], ["P", "2i", 0.305, 0.7577, 0.8054], ["Te", "2i", 0.3974, 0.2755, 0.3997], ["S", "2i", 0.0886, 0.0142, 0.7557], ["S", "2i", 0.1291, 0.5269, 0.7919], ["S", "2i", 0.3881, 0.7768, 0.067]], "relaxed_in": "r²SCAN+rVV10", "starting_structure": "a calculated one from the Open Quantum Materials Database"}, "ground_state": {"method": "r²SCAN+rVV10", "program": "our DFT code", "energy_above_hull_meV_per_atom": 104, "magnetic_order": "none"}, "notes_on_the_results": {"notes": ["The band edges are HSE06's, by our DFT code, 1.6 eV apart. Aligned by the mean electrostatic potential, HSE06's valence-band top lies 0.24 eV below r²SCAN+rVV10's, and its conduction-band bottom 0.25 eV above r²SCAN+rVV10's, whose gap is 1.07 eV with the supercell's settings. These values leave out spin–orbit coupling, which hardly changes the ground state's gap. Unless it is said below, a deep level stays put while those edges move, so its depth changes by that edge's shift.", "The defect's levels aren't settled, since at a charge of +3 and +1 the whole cell rearranged. Started from the same rearrangement, the perfect supercell gains nothing that matters in PBEsol, so the rearrangement is the defect's own, and reaches too far for this cell.", "The study goes on without counting those runs of the defect, so none of the numbers below is settled. As the Fermi level rises through the gap, the defect's charge goes from 0 to −1. (0/−1) lies 0.71 eV above the valence-band top and 0.85 eV below the conduction-band bottom.", "At a charge of 0, with one unpaired electron and 69% of the atoms' spin on one Te and one S, one Te atom nearby moves 1.8 Å towards the site, and then has 3 S at 2.40 to 2.82 Å. At a charge of −1, one Te atom nearby moves 1.8 Å towards the site, and then has 2 S at 2.43 to 2.51 Å.", "Formation energy, not settled: 1.90 eV with the Fermi level in mid-gap (1.97 eV at the valence-band top and 1.12 eV at the conduction-band bottom), under the conditions of growth that favour the defect most, with a chemical potential, counted from the element at 0 K, of 0.00 eV for P, in equilibrium with elemental P. These energies put the crystal 104 meV per atom above its competing phases of other formulas, so it is taken as level with them, which narrows the chemical potentials' range or fixes them.", "At a charge of 0 the defect can capture an electron from the conduction-band bottom, which frees 0.85 eV. Its luminescence isn't settled, since its levels aren't, so these numbers are only for information. The atoms then move, by 10.8 amu^½ Å in mass-weighted distance, and give 0.59 eV to phonons, so the emission peaks at 0.27 eV. Of that relaxation, 0.07 eV is the correction for the cell's size, mostly for the ions' polarisation beyond it. The motion and its forces are only those within the cell. By the forces that set off that motion, the phonons' mean energy is 21 meV, and so the Huang–Rhys factor is 28. That makes the band 0.26 eV wide at half its height in the cold, and 0.42 eV at 300 K. The two states' parabolas cross 0.03 eV up, which is the classical barrier to capture without light. Any error in HSE06's gap passes into these energies.", "At a charge of +3, +1 and −1 at least one starting structure didn't settle, or rearranged the whole cell, and is left out.", "These further numbers aren't settled. States at a charge of +3 and +1 aren't counted, since the whole cell rearranged. If they are counted, then by r²SCAN+rVV10's own states, at +3, +2, +1, 0 and −1, (+3/+1) lies 0.05 eV above the valence-band top, and (+1/0) lies 0.31 eV above the valence-band top."]}, "run_times": {"this_property": ["Our DFT code, r²SCAN single point (12 atoms, 36 k-points): 11 s on 4 vCPUs (AMD EPYC).", "Our DFT code, r²SCAN single point (12 atoms, 140 k-points): 11 s on 16 vCPUs (AMD EPYC).", "Our DFT code, r²SCAN single point with band energies, 2 runs (12 atoms, 36 k-points): 8 s (bands at 66 k-points) and 13 s (bands at 132 k-points) on 16 vCPUs (AMD EPYC).", "Our DFT code, r²SCAN single point with band energies, 2 runs (12 atoms): 16 s (36 k-points, bands at 30 k-points) and 20 s (60 k-points, bands at 4 k-points) on 4 vCPUs.", "Our DFT code, HSE06 single point with band energies (12 atoms, 48 k-points, bands at 2 k-points): 2.7 min on 32 vCPUs (Intel Xeon).", "Our DFT code, r²SCAN DFPT Γ-point phonons, permittivity and Born charges with their ground state (12 atoms, 72 k-points, further k-points of its own for the field's response): 50 s on 16 vCPUs (AMD EPYC).", "pydefect, finite-size charge corrections, 20 runs: 2 to 4 s each on 4 vCPUs (AMD EPYC), summing to 46 s.", "Its runs, timed or not, include those on the perfect crystal, and any on an element, but not those behind its hull of competing phases."]}}